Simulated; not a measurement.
{"formula": "CaO2", "space_group": "C2/c", "property": "dielectric response", "method": {"name": "r²SCAN perturbation theory, at 0 K", "program": "dft", "known_error": "In our tests against measurements, in r²SCAN, electronic permittivities of main-group and closed-shell compounds were typically 4% too high (65 crystals), and static ones under 20 were 4% off (85, mostly measured at room temperature)."}, "notes": ["The indices and the reflectance, at normal incidence, hold well below the gap and above the vibrations, and the polarisability is by Clausius and Mossotti's relation. A single permittivity is a mean over directions, and the single index and the reflectance follow from the mean electronic permittivity. The principal indices are listed lowest first, and the birefringence is their spread.", "Tensors have x along a and y in the plane of a and b, and a Born tensor is that of the atom at its site's listed position, with a row for each direction of the field.", "The listed frequencies are harmonic, at Γ and transverse, with each degenerate set given once. Stability away from Γ wasn't calculated.", "The remaining notes are on the crystal's structure and ground state.", "The gap in r²SCAN is typically 20 to 30% too narrow, by our tests."], "values": {"static_permittivity": 8.96, "electronic_permittivity": 3.2, "ionic_permittivity": 5.76, "refractive_index": 1.79, "principal_refractive_indices": [1.718, 1.758, 1.888], "birefringence": 0.17, "reflectance_below_the_gap": 0.08, "electronic_polarisability_Å3_per_formula_unit": 3.73, "static_permittivity_tensor": [[10.2, 0, -0.1], [0, 8.71, 0], [-0.1, 0, 7.96]], "electronic_permittivity_tensor": [[3.56, 0, 0.02], [0, 3.09, 0], [0.02, 0, 2.95]], "born_charges_e": [{"site": "Ca", "mean": 2.42, "tensor": [[2.36, 0, 0.1], [0, 2.44, 0], [0.14, 0, 2.45]]}, {"site": "O", "mean": -1.21, "tensor": [[-1.18, -0.15, -0.05], [-0.09, -1.22, -0.01], [-0.07, -0.03, -1.22]]}], "infrared_active_frequencies_cm-1": [168, 224, 278, 307, 311, 377], "permittivity_that_each_adds": [0.47, 1.35, 0.89, 1.64, 1.39, 0.01], "other_optical_frequencies_cm-1": [183, 195, 276, 336, 343, 357, 367, 890, 892], "highest_polar_longitudinal_frequency_cm-1": 500}, "measured": ["Measured on CaO2 (tetragonal, I4/mmm): refractive index 1.895 (at 589 nm)."], "structure": {"cell": {"a": 7.085, "b": 3.557, "c": 6.691, "beta": 118.87}, "sites": [["Ca", "4e", 0, 0.1578, 0.25], ["O", "8f", 0.1662, 0.3433, 0.0197]], "relaxed_in": "r²SCAN", "starting_structure": "a calculated one from the Open Quantum Materials Database"}, "ground_state": {"method": "r²SCAN", "program": "dft", "energy_above_hull_meV_per_atom": 0, "magnetic_order": "none"}, "notes_on_the_results": {"notes": ["Of the 5.76 that the ions add to the mean permittivity, 1.64 comes from the vibration at 307 cm⁻¹ (kinetic energy 58% O and 42% Ca), 1.39 from that at 311 cm⁻¹ (61% O and 39% Ca) and 1.35 from that at 224 cm⁻¹ (74% O and 26% Ca). The lowest vibration that adds 0.1 or more is at 168 cm⁻¹ (94% O), and adds 0.47. The polar vibrations' mean frequency, weighted by what each adds and taken over inverse squares, is 257 cm⁻¹.", "The lowest optical vibration's kinetic energy is 94% O, and the highest one's 100% O.", "The structure's symmetry forbids piezoelectricity."]}, "run_times": {"this_property": ["r²SCAN DFPT Γ-point phonons, permittivity and Born charges with their ground state (6 atoms, 144 k-points, further k-points of its own for the field's response): 11 s on 16 vCPUs (AMD EPYC)."]}}